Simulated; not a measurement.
{"formula": "ZnTe", "space_group": "F-43m", "property": "sound speeds, the Debye temperature, and rough estimates of the thermal conductivity", "method": {"name": "Christoffel's equation for sound, starting from the crystal as relaxed in RPBE", "program": "dft", "run_in": "RPBE", "by_quantity": ["Debye temperature, longitudinal speed of sound, transverse speed of sound: RPBE, from the elastic constants"], "in_general": "The elastic constants, from strained cells in the ground state's own method, give the speeds and the Debye temperature. Cahill's model gives the conductivity of a glass, and Slack's formula a rough one for the crystal, with no scattering calculated and the anharmonicity guessed from Poisson's ratio. In our test on 51 measured crystals, with r²SCAN's elastic constants, Slack's was typically off by a factor of 2.6, either way. The ground state's own program gives the stresses. Our own scripts fit the elastic constants to them, and apply the published formulas."}, "values": {"longitudinal_sound_speed_of_a_polycrystal_in_km/s": 3.56, "shear_sound_speed_of_a_polycrystal_in_km/s": 2.02, "Debye_mean_of_the_sound_speeds_in_km/s": 2.23, "highest_sound_speed_in_any_direction_in_km/s": 3.79, "lowest_sound_speed_in_any_direction_in_km/s": 1.66, "acoustic_impedance_of_a_polycrystal_in_MRayl": 18.6, "Debye_temperature_from_the_elastic_constants_in_K": 212, "least_lattice_thermal_conductivity_at_300_K_by_Cahill's_model_in_W/(m_K)": 0.42, "lattice_thermal_conductivity_at_300_K_by_Slack's_formula_in_W/(m_K)": 7.8}, "structure": {"cell": {"a": 6.266}, "sites": [["Zn", "4a", 0, 0, 0], ["Te", "4c", 0.25, 0.25, 0.25]], "relaxed_in": "RPBE", "starting_structure": "a measured one from the Crystallography Open Database"}, "notes_on_the_results": {"notes": ["Sound, from the elastic constants by the DFT code's RPBE: in a polycrystal 3.56 km/s lengthwise and 2.02 in shear, from a bulk modulus of 37.9 GPa, a shear modulus of 21.3 GPa and a density of 5.21 g/cm³. Its acoustic impedance is 18.6 MRayl.", "The three waves' speeds in km/s are 3.31, 2.31 and 2.31 along a. Over all directions they range from 1.66 to 3.79.", "Debye temperature: 212 K, from a mean speed of 2.23 km/s, which is over the single crystal's directions and weights the slowest waves most.", "Cahill's model gives 0.42 W/(m K) at 300 K for the conductivity that its lattice would have as a glass, which is roughly the least that it could have.", "Slack's formula gives 7.8 W/(m K) at 300 K, for 2 atoms in the primitive cell and a Grüneisen parameter of 1.57, which is only guessed from Poisson's ratio, 0.26. No scattering of phonons was calculated."]}, "run_times": {"this_calculation": ["RPBE relaxation in a fixed cell for the elastic constants, 2 runs (2 atoms, 7×7×7 k-mesh, 3 steps): 7 s each on 4 vCPUs (Intel Xeon)."]}}